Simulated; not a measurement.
{"formula": "C8H8AgN3O3", "space_group": "P-1", "property": "relaxed structure and formation energy", "method": {"name": "r²SCAN+rVV10", "program": "dft", "known_error": "On molecular and organic crystals with hydrogen in our tests, none with a Hubbard U, it put 14 formation energies 0.1 eV per atom below their measured enthalpies, and made volumes 5% too small, on average. Its competing phases and elements may have used one too. Put on one zero, their energies agreed within 0.13 meV per atom in nine of ten, but about one magnetic run in fifty ended in another state."}, "notes": ["The hull is built from a list of measured and predicted phases of these elements, in the same method. Most of those were relaxed by a learned potential and then loosely by DFT, which in a few left the potential's cell as it was.", "In our tests the cohesive energies of 22 transition metals missed by 0.4 eV per atom on average, and a compound carries its elements' errors in proportion.", "The formation energy leaves out zero-point energy, which matters with so much hydrogen.", "An organic compound can lie far above the hull and still keep, since its bonds change only over high barriers.", "The groups are judged by their atoms' distances, and leave out bonds to metals.", "A label such as C1 counts that element's sites, in the structure's order.", "The formation energy is relative to fcc Ag, graphite, O₂ molecules, N₂ molecules and H₂ molecules.", "Our list of phases has no other structure of this formula, so none was compared.", "r²SCAN+rVV10 puts Cu's and Ag's filled d levels too high, so such a compound's gap is typically 0.6 to 1.1 eV too narrow, and can close."], "values": {"formation_energy_eV_per_atom": -0.241, "energy_above_hull_meV_per_atom": 258, "cohesive_energy_eV_per_atom": 4.87, "band_gap_eV": 2.79, "gap_is_direct": true, "least_direct_gap_eV": 2.79, "density_g_per_cm3": 2.26, "volume_Å3_per_atom": 9.64, "magnetic_order": "none", "covalent_groups_of_non_metals_per_formula_unit": {"C8H6N3O2": 1, "H2O": 1}, "dimensions_of_bonding": 1, "is_polar": false, "nearest_neighbours_Å": {"O–H": 0.98, "C–H": 1.08, "C–O": 1.25, "N–N": 1.31, "C–N": 1.36, "Ag–N": 2.19}, "neighbours": {"Ag": "2 N at 2.19 and 2.37 Å and 2 O at 2.34 and 2.44 Å [AgN₂O₂, with angles of 88 to 134°]", "C1": "2 O at 1.25 and 1.26 Å (127° apart) and 1 C at 1.53 Å", "C2 and C4": "1 N at 1.36 Å and 2 C at 1.40 Å", "C3, C6, C7 and C8": "1 H at 1.08 Å and 2 C at 1.38 to 1.41 Å (C–C–C 116 to 122°)", "C5": "2 H at 1.09 and 1.10 Å (109° apart), 1 N at 1.45 Å and 1 C at 1.53 Å (N–C–C 114°)", "O1": "1 C at 1.26 Å", "O2": "1 C at 1.25 Å and 1 Ag at 2.34 Å (C–O–Ag 121°)", "O3": "2 H at 0.98 and 0.99 Å (104° apart) and 1 Ag at 2.44 Å", "N1": "1 N at 1.31 Å, 1 C at 1.36 Å (N–N–C 109°) and 1 Ag at 2.19 Å", "N2": "2 N at 1.31 and 1.34 Å (109° apart) and 1 Ag at 2.37 Å", "N3": "1 N at 1.34 Å and 2 C at 1.36 and 1.45 Å", "H1": "1 O at 0.99 Å, facing 1 O at 1.64 Å (O–H···O 173°)", "H2, H4, H5, H6, H7 and H8": "1 C at 1.08 to 1.10 Å", "H3": "1 O at 0.98 Å, facing 1 O at 1.81 Å (O–H···O 166°)"}, "shortest_distances_of_other_pairs_Å": {"Ag–Ag": 3.74}, "lowest_mixture_of_other_formulas": [{"formula": "NH4CH2O2N", "space_group": "Ibam", "share_of_atoms": 0.538, "formation_energy_eV_per_atom": -0.731, "structure_is_from": "the Materials Project"}, {"formula": "C", "share_of_atoms": 0.288}, {"formula": "NH4HCO3", "space_group": "Pccn", "share_of_atoms": 0.109, "formation_energy_eV_per_atom": -0.965, "structure_is_from": "the Materials Project"}, {"formula": "Ag", "share_of_atoms": 0.043}, {"formula": "N2", "space_group": "P4_2/mnm", "share_of_atoms": 0.022, "formation_energy_eV_per_atom": -0.047, "structure_is_from": "the Materials Project"}], "energy_above_that_mixture_meV_per_atom": 258}, "measured": ["Measured at an unlisted temperature: a = 6.980 Å, b = 8.092 Å, c = 9.321 Å, α = 70.66°, β = 74.33° and γ = 74.11° (Wang et al., CrystEngComm, 2014; COD 7214141). The relaxed volume is 5.3% smaller. In the measured cell, the relaxed fractional coordinates put every atom but H within 0.11 Å of its measured place, and every H within 0.27 Å. A measured place of H is often rough, above all where it was found with X-rays, which hardly see H and put it too near the atom that it is bonded to.", "Measured: volume 10.18 Å³/atom (293 K, diffraction)."], "structure": {"cell": {"a": 6.691, "b": 8.008, "c": 9.38, "alpha": 70.16, "beta": 73.38, "gamma": 73.57}, "sites": [["Ag", "2i", 0.0315, 0.3492, 0.1977], ["C", "2i", 0.1851, 0.3068, 0.5006], ["C", "2i", 0.2336, 0.0723, 0.9868], ["C", "2i", 0.2343, 0.908, 0.1036], ["C", "2i", 0.3149, 0.0775, 0.8301], ["C", "2i", 0.3206, 0.3455, 0.588], ["C", "2i", 0.3178, 0.7519, 0.0572], ["C", "2i", 0.4066, 0.9196, 0.7834], ["C", "2i", 0.4039, 0.758, 0.8995], ["O", "2i", 0.0937, 0.1748, 0.568], ["O", "2i", 0.1847, 0.4084, 0.3656], ["O", "2i", 0.1986, 0.8123, 0.575], ["N", "2i", 0.1584, 0.2469, 0.9941], ["N", "2i", 0.1857, 0.3559, 0.8536], ["N", "2i", 0.2799, 0.257, 0.7528], ["H", "2i", 0.0946, 0.8225, 0.5137], ["H", "2i", 0.1661, 0.904, 0.224], ["H", "2i", 0.1773, 0.9347, 0.5829], ["H", "2i", 0.2906, 0.4907, 0.5729], ["H", "2i", 0.3153, 0.6223, 0.1447], ["H", "2i", 0.4882, 0.2985, 0.5376], ["H", "2i", 0.4741, 0.9228, 0.6632], ["H", "2i", 0.4692, 0.6324, 0.8676]], "relaxed_in": "r²SCAN+rVV10", "before_relaxation": {"source": "a measured one from the Crystallography Open Database", "space_group": "P-1", "cell": {"a": 6.98, "b": 8.092, "c": 9.321, "alpha": 70.66, "beta": 74.33, "gamma": 74.11}, "sites": [["Ag", "2i", 0.0279, 0.3512, 0.2014], ["C", "2i", 0.1918, 0.3013, 0.4997], ["C", "2i", 0.2276, 0.0724, 0.9908], ["C", "2i", 0.2321, 0.9096, 0.1077], ["C", "2i", 0.3111, 0.0772, 0.8357], ["C", "2i", 0.318, 0.3409, 0.5914], ["C", "2i", 0.3222, 0.7573, 0.0622], ["C", "2i", 0.4075, 0.9213, 0.7896], ["C", "2i", 0.4097, 0.7635, 0.9056], ["O", "2i", 0.1031, 0.1734, 0.5644], ["O", "2i", 0.1944, 0.4009, 0.3645], ["O", "2i", 0.1991, 0.808, 0.5708], ["N", "2i", 0.1475, 0.2445, 0.9977], ["N", "2i", 0.1753, 0.352, 0.8564], ["N", "2i", 0.2737, 0.254, 0.7571], ["H", "2i", 0.113, 0.817, 0.52], ["H", "2i", 0.1765, 0.9054, 0.2111], ["H", "2i", 0.18, 0.913, 0.576], ["H", "2i", 0.2925, 0.4691, 0.5752], ["H", "2i", 0.3259, 0.6469, 0.1363], ["H", "2i", 0.4611, 0.3018, 0.5512], ["H", "2i", 0.4663, 0.9247, 0.6868], ["H", "2i", 0.4711, 0.6568, 0.8801]]}}, "notes_on_the_results": {"notes": ["DFT reaches this structure both by itself and after a learned potential has taken the relaxation's first steps. No distortion of lower symmetry was looked for, except any that an order of spins or orbitals brings, so the crystal may be unstable against one.", "Its volume ends 5% smaller than in the measured structure from which it began. The calculation leaves out thermal and zero-point expansion.", "The strongest bonds, judged by their lengths, form chains, and the shortest contact between those is O–H at 1.81 Å. Between atoms other than H it is O–O at 2.77 Å.", "No moments survive from a start with parallel spins.", "The band gap is direct, at Γ."]}, "run_times": {"relaxation_and_ground_state": ["The learned potential PET-MAD, first guess at the structure, which DFT may not use (46 atoms): 31 s on 4 vCPUs (AMD EPYC).", "r²SCAN+rVV10 single point, 2 runs (46 atoms, 24 k-points, spin-polarised): 16 to 17 s each on 16 vCPUs (AMD EPYC).", "r²SCAN+rVV10 relaxation, 4 runs (46 atoms): from 25 s (100 k-points, 2 steps) to 29 s (18 k-points, 8 steps) on 16 vCPUs (AMD EPYC), summing to 1.9 min.", "r²SCAN+rVV10 single point with band energies, 2 runs (46 atoms, 24 k-points): 9 s (bands at 7 k-points) and 20 s (bands at 92 k-points) on 16 vCPUs (AMD EPYC).", "Together these used 48 vCPU-minutes."]}}